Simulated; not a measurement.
{"formula": "VIr2Pt", "space_group": "Ama2", "property": "Bader charges", "method": {"name": "r²SCAN, with Bader's analysis of the density", "program": "our DFT code", "known_error": "In our tests on over 100 crystals, our DFT code's and VASP's mean charges of an element differed by 0.01 e in the median, and by about 0.3 e at most, in perchlorates, where our DFT code's match a calculation with all the electrons."}, "notes": ["A Bader charge is not an oxidation state: in a salt it's usually smaller, and in an alloy it also counts how the atoms share the space.", "Our own script averages the atoms' charges, and gives any maximum of the density on a bond between two like atoms of a non-metal or metalloid to those atoms.", "Electrons between the atoms, as in an electride, count as an atom's unless the density has a maximum there.", "The values leave out spin–orbit coupling."], "structure": {"cell": {"a": 4.359, "b": 9.467, "c": 5.437}, "sites": [["V", "4b", 0.25, 0.1692, 0], ["Ir", "4b", 0.25, 0.1683, 0.4928], ["Ir", "4b", 0.25, 0.4174, 0.7461], ["Pt", "4b", 0.25, 0.4151, 0.2503]], "relaxed_in": "r²SCAN", "starting_structure": "a calculated one from the Open Quantum Materials Database"}, "values": {"mean_charges_e": {"V": 1.41, "Ir": -0.43, "Pt": -0.55}, "mean_basin_volumes_Å3": {"V": 8.5, "Ir": 15.8, "Pt": 16.0}}, "ground_state": {"method": "r²SCAN", "program": "our DFT code", "energy_above_hull_meV_per_atom": 44, "magnetic_order": "none"}, "run_times": {"this_property": ["Our DFT code, r²SCAN single point with Bader charges (8 atoms, 864 k-points): 65 s on 4 vCPUs (AMD EPYC)."]}}